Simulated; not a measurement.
{"property": "capture of carriers at a defect's level", "host": "Hf₀.₅Zr₀.₅O₂ in hafnia's polar orthorhombic form, with Hf and Zr in alternate (001) planes", "formula": "HfZrO4", "space_group": "Pc", "defect": "Al on a site of Hf next to Si on a site of Hf", "symbol": "Al_Hf–Si_Hf", "level": "(-2/-3)", "series": ["Capture at the levels of Al_Hf–Si_Hf in Hf₀.₅Zr₀.₅O₂ in hafnia's polar orthorhombic form, with Hf and Zr in alternate (001) planes", "Capture at the (-2/-3) level of Al_Hf in Hf₀.₅Zr₀.₅O₂ in hafnia's polar orthorhombic form, with Hf and Zr in alternate (001) planes, alone and with a neighbouring defect", "Capture at the (-2/-3) level of Si_Hf in Hf₀.₅Zr₀.₅O₂ in hafnia's polar orthorhombic form, with Hf and Zr in alternate (001) planes, alone and with a neighbouring defect"], "method": "Every value is calculated by DFT, and not measured, in our plane-wave PAW DFT code. Each is under its method's name: the screened hybrid HSE06; DD-r²SCAN, which is r²SCAN with a share of 1/ε∞ = 0.205 of unscreened exact exchange; the middle-range hybrid HISS; or plain r²SCAN, whose gap is too narrow. The cell has 144 sites, on r²SCAN's lattice, with one mean-value k-point and smooth cutoffs centred on 510 eV (HSE06 and HISS) and 540 eV (DD-r²SCAN and r²SCAN). Each charge's start came from a search of many sites, shapes and spins in r²SCAN and HSE06, on an earlier build. HSE06 relaxed those starts. To find two states that a downhill path joins, one charge's structure is then given the other charge and relaxed. Each method relaxed both states at those spins, and followed each along the line through the minima, with closed shells kept unpolarised. Lower electronic states were searched for at both minima's structures, and not at the other points. The points take a looser SCF tolerance than the default, which moved a test's energy by under 0.2 meV. Where the carrier leaves its orbital on the defect, the difference of the two curves is extended as a straight line. Levels have Kumagai and Oba's correction (Phys. Rev. B 89, 195205), and count from that method's own band edges. The ions beyond the cell are added, as a second vibration that a point charge displaces, to the relaxation energies, Huang–Rhys factors, light, barriers and cross-sections. Cross-sections follow Alkauskas, Yan and Van de Walle (Phys. Rev. B 90, 075202), on each method's anharmonic curves. All take HSE06's electron–phonon coupling with the bands within 26 meV of the edge, uncorrected for the cell's charge, and a point charge's Sommerfeld factor at HSE06's harmonic mean mass. That analysis is by our own code. There is no spin–orbit coupling, dispersion term, vibrational entropy or narrowing of the gap by vibrations.", "lab_check": {"result": "This kind missed most of the marks that were set before it was compared with measurements. Only its levels passed. The figures are HSE06's, mostly for Si, Ge and GaN, and no gate oxide or silicon nitride was checked.", "levels": "Passed in HSE06 and DD-r²SCAN, and missed in the other two. 55 of 57 were found, and missed by 0.13 eV on average (10% of the gap), and by up to 0.67. DD-r²SCAN's missed by 0.13, HISS's by 0.18 and r²SCAN's by 0.28. Differences within a host missed by 0.14 eV, which is 90% of their mean size, though those over 0.2 eV had the right sign in 93% of pairs. The only three in oxides (Ga₂O₃ and ZnO) were all about 0.4 eV too shallow (34 to 71% of their depth). HSE06's gaps of GaN and AlN are 8% too narrow, and the other hybrids' 5 to 16% too wide. Oxides' gaps may be further off.", "relaxation_energies": "Missed. 20 were too large by 0.17 eV on average (53% of the measured mean), as an offset and not a factor, and the other hybrids' were larger still. In GaN about 0.07 eV of that comes from how the measured ones are defined. Changes within a host were good to 28%, and those over 0.1 eV had the right sign in 96% of pairs. Ten phonon energies were 37% too low, largely as they leave out the ions beyond the cell.", "light": "Missed. All 16 energies were too low, by 0.45 eV on average (17%; DD-r²SCAN's missed by 12% and HISS's by 11%) and by up to 1.3 in ZnO, though changes over 0.2 eV within a host all had the right sign. Ten widths in GaN were within 11% on average, but their order was unreliable.", "cross_sections": "Missed badly. 30 of 44 got a value. The 16 that release under three times their relaxation energy were off by a median factor of 10, and by up to 10⁵. The other 14 were off by a median factor of about 6,000, and by up to 10¹⁰ or more, nearly all too low, as were all 7 at attractive centres.", "barriers": "Missed. The cross-sections' own had a value for only 11, which missed by 0.02 eV on average, or as much as their size. Of the 16 classical barriers on the curves, 8 were under 0.1 eV, and the rest were 0.12 to 2.3 eV. So a high barrier or a small cross-section here doesn't show that the real capture is slow."}, "known_error": "A random sample, of 69 levels of 25 defects, was repeated in HSE06 in a cell about twice as large, at one k-point. In gaps over 2 eV the levels moved by 0.3% of the gap on average, the relaxation energies by 1.5% of their mean and the barriers by 5% of theirs. In narrower gaps those were 1.3%, 7% and 27%, the last mostly in a few cases. Cross-sections typically moved under twofold, but at worst by over 10⁵ (in Ge). By the later, fuller set of those repeats, about one in nine distances between the minima, and one in seven Huang–Rhys factors, moved by 10% or more. Searching 26 crossings in all coordinates changed their barriers by about 20% of their mean, and lowered 5 by over 0.1 eV. In a small cell, VASP's HSE06 repeated 172 sums of the two relaxation energies to 0.3% of their mean in the wider gaps, and to 0.5% in the narrower. In one more it ended in another electronic state, and was 55% higher. A barrier that rests on an extended curve is rough. Searching 61 defects again, with three times the random moves, found a lower state at 7 of their 183 stable charges (4%).", "definitions": "Q is the mass-weighted distance along the straight line from the higher charge's minimum (x = 0) to the lower's (x = 1). A charge's relaxation energy is its energy at the other's structure above its own minimum. Its phonon energy is from the cell's curvature along Q about that minimum, and its Huang–Rhys factor counts the phonons in its relaxation. A barrier on the curves is the least classical energy at which the two states meet, with the carrier at its band's edge. Tunnelling or a crossing off the line can make a real activation energy far lower, and a repulsive centre's field adds to it. Marcus's is (released − λ)²/4λ, for the mean relaxation energy λ, where the two are within twofold. A capture is inverted if it releases more than the final charge's relaxation energy. Light's energies are vertical ones, between the level and that band's edge. They're given where they lie in the gap and both charges keep the carrier on the defect, and don't show that it glows. A width is at half height, for a Gaussian. It takes one vibration along the line for all those in the cell, and so is narrower than they would give wherever soft and stiff ones both take part. A cross-section is for direct capture by many phonons alone, into one final structure, and is the coefficient over √(3kT/m), with the density-of-states mass. It leaves out capture through excited or hydrogen-like states, other vibrations, Auger capture and light, so a real one can be far larger. The carrier is taken to be in its band, though many oxides trap holes by themselves. A host's atom between the sites, with an empty site beside it, has sometimes just swung aside by about 1 Å, with its bonds whole. A small v is a vacancy.", "notes_with_values_in_HSE06_unless_they_name_another_method": ["In this host HSE06 traps a hole with no defect, about 0.35 eV from its band's edge. So a defect binds one only by as much as its level is deeper than that.", "Some of these results are doubtful; see the notes after them."], "band_gap_eV": {"HSE06": 5.62, "DD-r²SCAN": 6.33, "HISS": 6.49, "r²SCAN": 4.47}, "level_above_valence_band_eV": {"HSE06": 4.77, "DD-r²SCAN": 5.27, "HISS": 5.56, "r²SCAN": 4.08}, "distance_between_the_minima_u½Å": {"HSE06": 5.54, "DD-r²SCAN": 5.6, "HISS": 5.61, "r²SCAN": 5.39}, "longest_move_of_an_atom_Å": {"HSE06": 0.4, "DD-r²SCAN": 0.41, "HISS": 0.42, "r²SCAN": 0.39}, "part_of_each_relaxation_energy_from_ions_beyond_the_cell_eV": 0.29, "states": [{"charge": -2, "net_spin_μB": 1, "structure_in_HSE06": "One Si lies 0.84 Å from a 7-fold site of Hf, with 3 O at 1.65 to 1.68 Å. One Al lies 0.32 Å from a 7-fold site of Hf, with 6 O at 1.89 to 2.02 Å. Those two atoms are 3.17 Å apart.", "relaxation_energy_eV": {"HSE06": 2.05, "DD-r²SCAN": 2.12, "HISS": 2.23, "r²SCAN": 1.96}, "phonon_energy_meV": {"HSE06": 26, "DD-r²SCAN": 26, "HISS": 26, "r²SCAN": 25}, "Huang_Rhys_factor": {"HSE06": 72.0, "DD-r²SCAN": 75.0, "HISS": 77.0, "r²SCAN": 69.0}}, {"charge": -3, "net_spin_μB": 0, "structure_in_HSE06": "One Si lies 0.98 Å from a 7-fold site of Hf, with 3 O at 1.67 to 1.71 Å and 1 Zr at 2.72 Å. One Al lies 0.39 Å from a 7-fold site of Hf, with 6 O at 1.81 to 2.00 Å. Those two atoms are 3.15 Å apart.", "relaxation_energy_eV": {"HSE06": 1.43, "DD-r²SCAN": 1.53, "HISS": 1.64, "r²SCAN": 1.19}, "phonon_energy_meV": {"HSE06": 28, "DD-r²SCAN": 29, "HISS": 30, "r²SCAN": 27}, "Huang_Rhys_factor": {"HSE06": 44.0, "DD-r²SCAN": 47.0, "HISS": 49.0, "r²SCAN": 37.0}}], "electron_capture": {"reaction": "Al_Hf–Si_Hf(-2) + e⁻ → Al_Hf–Si_Hf(-3)", "centre": "repulsive", "energy_released_eV": {"HSE06": 0.85, "DD-r²SCAN": 1.06, "HISS": 0.94, "r²SCAN": 0.38}, "Marcus's_barrier_eV": {"HSE06": 0.11, "DD-r²SCAN": 0.08, "HISS": 0.13, "r²SCAN": 0.22}, "absorbed_light_that_frees_the_carrier_eV": {"HSE06": 2.9, "DD-r²SCAN": 3.18, "HISS": 3.16, "r²SCAN": 2.34}, "direct_multiphonon_cross_section_at_300_K_cm²": {"HSE06": 4.6e-20, "DD-r²SCAN": 2.9e-19, "HISS": 1e-20, "r²SCAN": 8.7e-23}, "its_range_among_the_hybrids_in_decades": 1.5, "in_HSE06": {"coupling_eV_per_u½Å": 0.014, "coupling_taken_at": "Al_Hf–Si_Hf(-3)", "Sommerfeld_factor_at_300_K": 0.0004, "coefficient_at_300_K_cm³_per_s": 4e-13, "cross_section_cm²": {"150 K": 2.8e-22, "450 K": 4.8e-19}, "its_activation_energy_near_300_K_eV": 0.17}}, "hole_capture": {"reaction": "Al_Hf–Si_Hf(-3) + h⁺ → Al_Hf–Si_Hf(-2)", "centre": "attractive", "energy_released_eV": {"HSE06": 4.77, "DD-r²SCAN": 5.27, "HISS": 5.56, "r²SCAN": 4.08}, "barrier_on_the_curves_eV": {"DD-r²SCAN": "over 2.5", "HISS": "over 2.5"}, "Marcus's_barrier_eV": {"HSE06": 1.32, "DD-r²SCAN": 1.62, "HISS": 1.7, "r²SCAN": 1.0}, "emitted_light_eV": {"HSE06": 2.72, "DD-r²SCAN": 3.15, "HISS": 3.33, "r²SCAN": 2.12}, "its_width_at_0_K_eV": {"HSE06": 0.55, "DD-r²SCAN": 0.56, "HISS": 0.58, "r²SCAN": 0.55}, "doubts_on_the_cross_section": "The coupling along the line is very weak, as it is where symmetry forbids it, so other vibrations, or a band just past the edge, may carry the capture. An attractive centre often captures much faster through its hydrogen-like states.", "direct_multiphonon_cross_section_at_300_K_cm²": {"HSE06": "under 1e-24", "DD-r²SCAN": "under 1e-24", "HISS": "under 1e-24", "r²SCAN": "under 1e-24"}, "in_HSE06": {"coupling_eV_per_u½Å": 0.0028, "coupling_taken_at": "Al_Hf–Si_Hf(-3)", "Sommerfeld_factor_at_300_K": 27.0}}, "agreement_between_methods": {"the_level_lies": {"in the gap's upper half": "HSE06, DD-r²SCAN, HISS and r²SCAN"}, "the_lower_barrier_on_the_curves_is": {"the electron's": "HSE06, DD-r²SCAN, HISS and r²SCAN"}, "the_electron's_capture_is": {"not inverted": "HSE06, DD-r²SCAN, HISS and r²SCAN"}, "the_hole's_capture_is": {"inverted": "HSE06, DD-r²SCAN, HISS and r²SCAN"}, "range_of_λ_among_the_hybrids_as_percent_of_its_mean": 11}, "atoms_in_HSE06": {"orbital_that_takes_the_carrier": "By Löwdin's projections at x = 0.5 and one k-point, which can make like atoms differ, it has 53% on Si1 (mostly p), 11% on Zr1 (mostly d) and 6% on O3 (mostly p), and 3% on the half of the atoms that is furthest from the defect.", "bonds_and_near_distances_that_change_most_Å_from_-2_to_-3": ["Zr1–Si1 3.319 → 2.717", "O12–Zr1 2.271 → 2.791", "O3–Al1 1.951 → 1.810", "O11–Zr1 2.049 → 2.181", "Zr1–O3 2.350 → 2.251", "O12–Zr2 2.138 → 2.046"], "columns": "atom | place at x = 0, in Å from the defect's middle | move to x = 1, in Å | moments at x = 0 and 1, in μB | Bader charges likewise", "nearest_atoms": ["Si1 | -1.27 0.95 -0.08 | 0.13 -0.07 -0.21 | 0.56 0.00 | 2.52 2.04", "Al1 | 1.27 -0.95 0.08 | 0.04 -0.12 0.04 | 0.01 0.00 | 2.59 2.59", "O1 | -2.39 -0.08 -0.73 | 0.00 -0.05 -0.02 | 0.07 0.00 | -1.56 -1.56", "O2 | -1.08 0.64 1.56 | 0.04 0.01 -0.15 | 0.05 0.00 | -1.54 -1.53", "O3 | 0.17 0.43 -0.76 | 0.06 -0.39 -0.07 | 0.06 0.00 | -1.64 -1.65", "O4 | 1.55 0.03 1.67 | 0.00 -0.02 0.01 | 0.00 0.00 | -1.46 -1.46", "O5 | 2.75 0.00 -0.76 | 0.05 -0.06 0.05 | 0.00 0.00 | -1.45 -1.44", "O8 | -0.23 -1.96 0.97 | 0.02 -0.07 0.02 | 0.00 0.00 | -1.46 -1.45", "O9 | -0.28 3.12 1.23 | 0.01 0.06 -0.01 | 0.03 0.00 | -1.34 -1.34", "O10 | -0.37 3.20 -1.49 | 0.09 0.33 -0.10 | 0.05 0.00 | -1.36 -1.34", "Zr1 | 0.68 1.74 -2.65 | -0.27 -0.07 0.28 | 0.01 0.00 | 2.74 2.57", "O11 | 1.56 0.06 -3.42 | -0.01 0.05 0.03 | 0.00 0.00 | -1.38 -1.38", "O12 | 2.28 2.72 -3.92 | 0.09 0.10 -0.06 | 0.00 0.00 | -1.39 -1.36", "Zr2 | 3.33 4.08 -2.66 | -0.01 -0.02 0.00 | 0.00 0.00 | 2.73 2.72"]}, "curves_in_HSE06": {"columns": "x | Q in u½Å | the cell's energy in eV above its own minimum, of Al_Hf–Si_Hf(-2) | of Al_Hf–Si_Hf(-3). Brackets mark a point that the curve leaves out, as one charge's electrons are changing their state there or before it, and a dash one that wasn't obtained.", "points": ["-0.87 | -4.80 | 2.649 | (4.201)", "-0.67 | -3.71 | 1.436 | (2.973)", "-0.46 | -2.57 | 0.630 | (2.107)", "-0.26 | -1.46 | 0.185 | 1.559", "0.00 | 0.00 | 0.000 | 1.143", "0.25 | 1.38 | 0.134 | 0.847", "0.50 | 2.77 | 0.482 | 0.490", "0.75 | 4.15 | 1.008 | 0.153", "1.00 | 5.54 | 1.760 | 0.000", "1.25 | 6.94 | 2.868 | 0.218", "1.41 | 7.82 | 3.791 | 0.626", "1.59 | 8.82 | 5.115 | 1.428", "1.77 | 9.81 | 6.723 | 2.632"]}, "host_crystal": {"primitive_cell_Å": ["0.0000 5.0511 0.0000", "-0.0077 0.0000 5.0781", "5.2654 0.0000 -0.0080"], "supercell_matrix": [[-2, 1, -1], [1, -2, -1], [-1, -2, 1]], "nearest_image_Å": 12.5, "means_over_directions_in_r²SCAN": {"optical_permittivity": 4.88, "static_permittivity": 23.6, "mean_longitudinal_optical_phonon_meV": 83}, "masses_of_one_band_and_valley_in_HSE06": {"electron": {"density_of_states": 1.8, "harmonic_mean": 1.8}, "hole": {"density_of_states": 2.5, "harmonic_mean": 1.7}}}, "notes_on_the_results": {"notes_with_values_in_HSE06_unless_they_name_another_method": ["Al_Hf–Si_Hf(-2) is never the lowest charge (a negative U), by at least 0.33 eV: -1 and -3 are equal at 5.10 eV from the valence band's edge.", "At the other charge's structure Al_Hf–Si_Hf(-3) has a lower electronic state than the one whose values are given: by 0.05 eV in HSE06 (net spin 0 μB), 0.17 eV in DD-r²SCAN (net spin 0 μB), 0.14 eV in HISS (net spin 0 μB) and 0.20 eV in r²SCAN (net spin 0 μB)."]}, "run_times": ["HSE06 relaxation and search for lower electronic states in our DFT code, 3 runs (144 atoms): 30 to 37 s each on one H100.", "HSE06 in our DFT code: both charges' relaxations, the points of both curves, and the searches for lower electronic states (144 atoms): 243 s on one H100.", "HSE06 relaxation of the perfect supercell, and band edges in the primitive cell, in our DFT code (144 atoms): 24 s on one H200.", "HSE06 electron–phonon couplings with the band edges in our DFT code (144 atoms): 63 s on one H100.", "DD-r²SCAN in our DFT code: both charges' relaxations, the points of both curves, and the searches for lower electronic states (144 atoms): 319 s on one H100.", "DD-r²SCAN relaxation of the perfect supercell, and band edges in the primitive cell, in our DFT code (144 atoms): 24 s on one H200.", "HISS in our DFT code: both charges' relaxations, the points of both curves, and the searches for lower electronic states (144 atoms): 314 s on one H100.", "HISS relaxation of the perfect supercell, and band edges in the primitive cell, in our DFT code (144 atoms): 34 s on one H200.", "r²SCAN in our DFT code: both charges' relaxations, the points of both curves, and the searches for lower electronic states (144 atoms): 1,053 s on 32 vCPUs (Intel Xeon 6975P-C).", "r²SCAN relaxation of the perfect supercell, and band edges in the primitive cell, in our DFT code (144 atoms): 17 s on 32 vCPUs (AMD EPYC)."]}